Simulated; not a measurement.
{"formula": "BaCo(CO3)2", "space_group": "P-1", "property": "orbital make-up of the electronic states", "method": {"name": "r²SCAN+U (U = 2.3 eV on Co), with Löwdin's projections of the states", "program": "our DFT code", "known_error": "In our tests on eleven compounds of Cr to Ni, VASP's U, which acts on other orbitals than our DFT code's, gave the d states 1 to 9 points more of the valence edge, in one made the lowest empty state another band's, and moved the d states' centre up by up to 0.4 eV and the anion's p down by up to 0.6 in the five where those were compared, while another choice of orbitals often changes a share by 10 to 60% of itself."}, "notes": ["Our DFT code projects the states on free atoms' orbitals, made orthogonal by Löwdin's method, and our own script averages over energy, so counts and shares are approximate.", "A shell's centre is the mean energy of the middle 80% of its filled states, over all its element's atoms, and its marks are the means around their 10% and 90% points. Its count includes its share of the bonds, so a formally empty shell has one too.", "What a shell has below the lowest energy that is counted, as in the 2s bands of N, O and F, is left out, so its count can be short.", "Energies are from the valence-band top, and states are counted down to −12 eV, or −17 for Ba 5p. A shell may have gaps between its marks, so its centre is a mean and needn't be a level. Weight in a distant band can pull a mark far out, and the centre too.", "The U lowers the filled states of the shell that it acts on and raises the empty ones, so these figures depend on its size.", "The shares of the highest filled and the lowest empty state are means over any states that are degenerate with them. Those within 0.3 eV can differ, since a flatter band nearby can outweigh that state.", "The rest of the states lies in shells that aren't named, such as most elements' outer s, or in no orbital, as between the atoms. Most metals' empty p shells aren't projected on, so their neighbours' counts and shares take in part of that weight.", "The empty d shell of Ba is projected on for the shares, and not for the counts.", "The d shell of Ba is wide enough to take in part of the neighbours' states, so its weight in the filled states can be too high.", "These states are calculated without spin–orbit coupling, which would split Ba 5p.", "The remaining notes are on the crystal's structure and ground state.", "The crystal's structure is within 0.1 Å of space group R-3.", "In our tests on oxides, the gap in r²SCAN with a U missed measured ones by 0.5 eV on average, and was about as often too wide as too narrow.", "r²SCAN+U can choose the wrong magnetic order, or give one to a crystal that really has none.", "With a U, an order of the d orbitals can distort a crystal far more than it really does."], "caution": "The crystal's structure or ground state is in some doubt; see the notes after the results.", "structure": {"cell": {"a": 5.021, "b": 5.024, "c": 6.364, "alpha": 66.96, "beta": 89.83, "gamma": 60.12}, "sites": [["Ba", "1a", 0, 0, 0], ["Co", "1f", 0.5, 0, 0.5], ["C", "2i", 0.2408, 0.5213, 0.716], ["O", "2i", 0.0455, 0.3902, 0.2757], ["O", "2i", 0.339, 0.711, 0.7229], ["O", "2i", 0.4382, 0.2267, 0.7239]], "relaxed_in": "r²SCAN+U (U = 2.3 eV on Co)", "starting_structure": "a calculated one from the Alexandria database"}, "values": {"filled_shells": {"Ba 5p": {"electrons_per_atom": 6.0, "centre_eV": -11.1, "lower_mark_eV": -11.2, "upper_mark_eV": -9.8}, "Co 3d": {"electrons_per_atom": 7.2, "centre_eV": -2.45, "lower_mark_eV": -5.3, "upper_mark_eV": -0.3}, "C 2p": {"electrons_per_atom": 1.4, "centre_eV": -6.56, "lower_mark_eV": -7.4, "upper_mark_eV": -5.3}, "O 2p": {"electrons_per_atom": 4.9, "centre_eV": -3.72, "lower_mark_eV": -7.9, "upper_mark_eV": -0.9}}, "shares_within_0.3_eV_of_the_valence_band_top_percent": {"Co 3d": 60, "O 2p": 38, "Ba 5d": 1, "the rest": 1}, "shares_within_0.3_eV_of_the_conduction_band_bottom_percent": {"Co 3d": 94, "O 2p": 4, "C 2p": 1, "the rest": 1}, "shares_of_the_highest_filled_state_percent": {"O 2p": 50, "Co 3d": 48, "the rest": 1}, "shares_of_the_lowest_empty_state_percent": {"Co 3d": 94, "O 2p": 4, "C 2p": 1, "Ba 5d": 1, "the rest": 1}}, "ground_state": {"method": "r²SCAN+U", "program": "our DFT code", "energy_above_hull_meV_per_atom": 26, "magnetic_order": "antiferromagnetic"}, "notes_on_the_results": {"notes": ["The highest energy at which Ba 5p holds most of the states is −11.01 eV, and the next band begins 1.30 eV above that.", "The remaining notes are on the crystal's structure and ground state.", "The crystal's relaxation began in space group R-3 with 10 atoms in the primitive cell, and didn't keep that symmetry.", "The electrons with a U may settle in several states, and this is the lowest that a search found in this cell."]}, "run_times": {"this_property": ["Our DFT code, r²SCAN+U single point with density of states, 2 runs (20 atoms, 90 k-points, 840-point k-mesh for the density of states, spin-polarised): 72 s to 1.7 min each on 16 vCPUs (AMD EPYC).", "Of these, the runs added for the analysis of the shells (methods run: r²SCAN+U) used 27 vCPU-minutes.", "Of these, the runs added for the analysis of the band edges (methods run: r²SCAN+U) used 19 vCPU-minutes.", "A calculation may also rest on runs that weren't added for it."]}}